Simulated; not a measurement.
{"material": "amorphous Hf₅₃Zr₃₄Ti₁₃ oxide", "nominal_atomic_percent": {"Hf": 17.67, "O": 66.67, "Ti": 4.33, "Zr": 11.33}, "how_its_cells_were_made": "The learned potential PET-MAD-S 1.6 cooled 6 melts of about 100 atoms (starting temperature 4200 to 4500 K) at 92 to 290 K/ps, with its pressure corrected to DFT's, to 45% of their starting temperature, and then to 300 K in a few ps. VASP, in r²SCAN+rVV10 without spin, then relaxed each glass's atoms and volume at 0 K. Springs kept the hot anions from pairing. So fast a quench leaves more disorder than a real glass has, and the composition may really crystallise or unmix.", "cell": "Number 6 of 6. One cell's values scatter about the glass's.", "atoms_in_the_cell": {"Hf": 18, "O": 68, "Ti": 4, "Zr": 12}, "structure": {"method": "A learned potential's quench, last relaxed in r²SCAN+rVV10 by our DFT code.", "cubic_cell_side_angstrom": 10.871, "positions_angstrom": {"Hf": [[8.17, 0.35, 8.58], [6.97, 5.13, 0.31], [3.11, 2.07, 0.14], [9.58, 7.57, 4.45], [8.43, 2.11, 0.42], [4.17, 2.71, 5.49], [2.25, 2.21, 7.92], [3.07, 10.23, 1.73], [5.37, 5.85, 5.34], [4.66, 10.56, 8.13], [2.05, 0.09, 5.29], [7.49, 2.99, 6.16], [8.87, 9.85, 1.56], [4.09, 5.23, 2.37], [0.33, 10.7, 10.39], [3.86, 5.39, 9.92], [9.29, 10.68, 5.41], [0.26, 1.07, 2.78]], "O": [[5.4, 9.62, 6.46], [8.72, 9.68, 7.35], [9.07, 10.16, 10.24], [7.0, 4.6, 4.78], [2.96, 4.0, 6.88], [7.49, 0.59, 1.52], [6.43, 0.92, 7.67], [7.05, 8.93, 0.92], [6.93, 1.54, 10.11], [9.47, 1.72, 9.44], [8.81, 1.35, 6.7], [7.78, 7.75, 8.57], [7.54, 3.29, 8.18], [10.47, 9.15, 5.35], [7.59, 3.62, 1.78], [2.46, 8.89, 5.49], [9.49, 10.82, 3.29], [3.76, 8.86, 8.62], [0.13, 0.95, 5.01], [0.38, 2.81, 7.53], [9.37, 5.53, 3.58], [5.54, 3.79, 6.68], [7.55, 9.77, 5.01], [10.07, 1.08, 1.03], [6.31, 9.82, 9.38], [0.29, 7.37, 10.0], [1.64, 1.29, 9.62], [8.89, 7.23, 6.27], [0.85, 4.77, 5.36], [8.46, 8.26, 2.88], [5.63, 4.16, 10.06], [4.4, 4.2, 4.09], [2.48, 8.38, 2.53], [6.03, 5.91, 1.96], [1.76, 10.7, 3.34], [3.57, 3.84, 1.03], [0.42, 9.52, 8.6], [5.77, 6.76, 6.99], [1.72, 1.03, 1.22], [2.48, 10.8, 7.33], [4.57, 9.32, 0.8], [0.81, 7.14, 7.15], [0.24, 4.15, 9.95], [2.81, 6.14, 8.47], [4.33, 0.99, 1.43], [6.77, 7.26, 4.67], [2.06, 9.58, 0.05], [9.59, 5.82, 8.59], [8.61, 4.07, 10.5], [3.89, 0.71, 4.75], [3.35, 3.35, 9.32], [4.49, 0.98, 9.8], [8.17, 6.69, 0.08], [0.27, 6.12, 1.48], [6.16, 1.87, 4.97], [8.84, 2.73, 4.34], [5.38, 9.68, 3.21], [2.4, 5.73, 3.18], [3.25, 6.38, 5.7], [3.1, 6.4, 0.58], [4.5, 7.0, 3.65], [9.28, 4.01, 6.47], [2.12, 2.13, 5.71], [10.78, 9.32, 1.18], [0.4, 3.06, 3.25], [0.64, 7.12, 4.11], [4.19, 1.7, 7.35], [5.62, 6.64, 10.16]], "Ti": [[2.52, 7.53, 4.16], [6.85, 7.98, 10.08], [2.09, 5.56, 6.79], [8.15, 4.14, 3.49]], "Zr": [[0.55, 5.12, 3.29], [9.94, 7.78, 8.05], [2.09, 8.72, 7.67], [10.79, 2.98, 5.56], [5.63, 2.65, 8.65], [5.84, 10.8, 0.43], [10.14, 5.7, 10.59], [7.06, 8.21, 6.61], [9.61, 3.67, 8.51], [6.28, 7.95, 2.79], [5.78, 10.77, 4.82], [1.45, 7.72, 0.75]]}}, "density": {"method": "The volume that VASP's r²SCAN+rVV10 gave after the learned potential's quench.", "known_error": "It was 4% from the measured density (root mean square) in 45 oxide glasses and dense films.", "g_per_cm3": 7.22}, "thermal_conductivity": {"method": "Calculated by the harmonic theory of Allen and Feldman, in r²SCAN+rVV10 without spin, by our plane-wave PAW DFT code. That relaxed the cell's atoms again at its volume, to 0.003 eV/Å, and found its force constants by perturbation theory, at 500 eV and Γ. They were interpolated to 4×4×4 wavevectors, with the long-ranged forces of the Born charges. A mode's diffusivity sums its couplings to the others by the heat flux, and we gave that sum's delta function a Gaussian's standard deviation of 1.1 meV, which is four spacings of the lower half of the modes. The modes have Bose–Einstein statistics, and the structure is frozen at every temperature. Anharmonicity, the long free paths of sound waves, any electrons' heat and a film's interfaces are left out.", "known_error": "It usually reads low, and it failed its check on films. For about 55 bulk oxide glasses at room temperature, it gave a median 0.8 of the measured value, and 0.65 to 1.1 for eight in ten. About a quarter of those were measured as diffusivities, which we multiplied by our own heat capacities. For 19 oxide and nitride films the median was 0.8 too, but that range was 0.5 to 1.6, and it predicted the changes between one laboratory's films no better than assuming none. In–Zn and In–Ga–Zn oxides read 0.45 to 0.75, and no oxide of Hf or Zr could be checked. Other temperatures are nearly unchecked, and the cold values can be much lower still, as Si₃N₄'s was at 100 K.", "at_300_k_w_per_m_k": 0.871, "along_x_y_and_z_at_300_k_w_per_m_k": [0.913, 0.879, 0.82], "by_temperature_w_per_m_k": {"100 K": 0.417, "150 K": 0.586, "200 K": 0.713, "250 K": 0.805, "300 K": 0.871, "400 K": 0.953, "500 K": 0.999, "600 K": 1.03}}, "dielectric_response": {"method": "Perturbation theory in r²SCAN+rVV10 by our DFT code, on a shifted 2×2×2 mesh, with the ions' part from the harmonic modes at Γ. One soft mode can dominate that part in a cell.", "known_error": "These weren't themselves checked against measurements. In 356 oxide cells both constants were a median 2% above those of a method in VASP, whose static constant erred by about 25% against measured oxides. That one was 1.6 to 1.8 times too high for five of nine films with much La or Zr, and only 0.4 to 0.6 of the four highest measured constants, those of Nb₂O₅, SrTa₂O₆, LaLuO₃ and a bismuth borate.", "electronic_dielectric_constant": 4.52, "static_dielectric_constant": 20.8, "mean_born_charges_e": {"Hf": 4.97, "O": -2.5, "Ti": 4.88, "Zr": 5.09}}, "notes_on_the_results": {"remarks": ["1 of the 6 melts showed Bragg peaks at first, and ended amorphous only when cooled again, faster."]}, "run_times": ["r²SCAN+rVV10 relaxation, perturbation theory with a field and Allen–Feldman sums in our DFT code (102 atoms): 839 s on 16 vCPUs (AMD EPYC)."]}